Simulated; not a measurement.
{"formula": "Tl2Pt2O7", "space_group": "Fd-3m", "property": "phonon spectrum", "method": {"name": "harmonic phonons by finite displacements in r²SCAN", "program": "The DFT code for the forces and phonopy 4.13 for the interpolation, with our own scripts for the force constants and sums", "known_error": "In our tests of r²SCAN on insulators without moments, the highest optical frequency at Γ, without any longitudinal shift, was typically 1.3% from the measured one (91 crystals) and the entropy at 298 K 1.2% (62), with nine in ten within about 6 and 4%, but one soft polar mode was 30% too low."}, "notes": ["The force constants are from frozen waves at 3 distinct wavevectors, on a superlattice that is at least 14 Å across.", "The LO–TO splitting is from Born charges and ε∞ found by perturbation theory with r²SCAN.", "The sums over the modes are given whether or not the crystal survives to each temperature, and leave out anharmonicity and thermal expansion.", "An instability between the calculated wavevectors could be missed, as could a weak one to a uniform strain.", "The Debye temperature is that of a Debye spectrum with the same mean frequency, and can lie far from the usual one, which rests on the sound waves.", "The dispersion's lines are in the reciprocal axes of the conventional cell, and run from Γ up to the wave that doubles the primitive cell. A point with * is interpolated, which is least sure for the lowest branches, and can make a real mode imaginary. At ζ = 0 the longitudinal modes have their shift for that direction.", "The vibrations are calculated without spin–orbit coupling, which can shift them with such heavy atoms.", "The remaining notes are on the crystal's structure and ground state.", "With spin–orbit coupling a gap in r²SCAN is usually too narrow, so it needn't be nearer the real one than the gap without."], "caution": "The crystal's structure or ground state is in some doubt; see the notes after the results.", "values": {"has_imaginary_modes": false, "highest_frequency_cm-1": 723, "optical_frequencies_at_gamma_cm-1": [64, 64, 64, 85, 85, 96, 96, 96, 108, 108, 108, 183, 183, 183, 199, 201, 201, 204, 204, 204, 242, 243, 243, 243, 314, 314, 314, 364, 364, 364, 375, 375, 375, 394, 394, 394, 434, 434, 434, 439, 439, 472, 472, 472, 476, 529, 564, 564, 564, 574, 574, 646, 646, 646, 673, 673, 673, 684, 684, 684, 719, 719, 719], "frequencies_at_zone_boundary_cm-1": {"L": [62, 62, 64, 68, 68, 90, 90, 102, 102, 110, 112, 112, 123, 143, 158, 162, 162, 163, 163, 177, 193, 202, 202, 229, 244, 244, 306, 322, 341, 341, 349, 349, 363, 367, 377, 377, 387, 387, 417, 417, 419, 421, 467, 471, 471, 489, 489, 495, 511, 511, 512, 554, 568, 568, 644, 644, 673, 682, 684, 687, 687, 690, 690, 712, 718, 718], "X": [66, 66, 72, 72, 79, 79, 87, 87, 109, 109, 115, 115, 147, 147, 157, 157, 161, 161, 169, 169, 176, 176, 220, 220, 251, 251, 327, 327, 332, 332, 354, 354, 366, 366, 373, 373, 388, 388, 410, 410, 420, 420, 468, 468, 496, 496, 497, 497, 498, 498, 516, 516, 564, 564, 646, 646, 686, 686, 686, 686, 690, 690, 696, 696, 720, 720]}, "dispersion_cm-1": {"(ζ, 0, 0)": {"ζ = 0": [0, 0, 0, 64, 64, 64, 85, 85, 96, 96, 99, 108, 108, 128, 183, 183, 183, 199, 201, 201, 204, 204, 204, 242, 243, 243, 243, 314, 314, 314, 364, 364, 369, 375, 375, 375, 394, 394, 394, 434, 434, 439, 439, 452, 472, 472, 472, 476, 529, 564, 564, 566, 574, 574, 646, 646, 673, 673, 673, 679, 684, 684, 684, 719, 719, 719], "ζ = 1/2*": [42, 42, 69, 69, 70, 83, 84, 95, 98, 98, 112, 112, 120, 130, 152, 152, 179, 186, 190, 191, 191, 191, 208, 234, 252, 252, 275, 317, 330, 330, 352, 364, 364, 376, 377, 377, 389, 390, 390, 426, 428, 428, 455, 463, 465, 480, 480, 483, 520, 546, 546, 549, 563, 570, 646, 646, 679, 679, 679, 682, 686, 688, 688, 713, 719, 719], "ζ = 1": [66, 66, 72, 72, 79, 79, 87, 87, 109, 109, 115, 115, 147, 147, 157, 157, 161, 161, 169, 169, 176, 176, 220, 220, 251, 251, 327, 327, 332, 332, 354, 354, 366, 366, 373, 373, 388, 388, 410, 410, 420, 420, 468, 468, 496, 496, 497, 497, 498, 498, 516, 516, 564, 564, 646, 646, 686, 686, 686, 686, 690, 690, 696, 696, 720, 720]}, "(ζ, ζ, 0)": {"ζ = 0": [0, 0, 0, 64, 64, 64, 85, 85, 96, 96, 99, 108, 108, 128, 183, 183, 183, 199, 201, 201, 204, 204, 204, 242, 243, 243, 243, 314, 314, 314, 364, 364, 369, 375, 375, 375, 394, 394, 394, 434, 434, 439, 439, 452, 472, 472, 472, 476, 529, 564, 564, 566, 574, 574, 646, 646, 673, 673, 673, 679, 684, 684, 684, 719, 719, 719], "ζ = 1/2*": [56, 58, 67, 69, 78, 82, 91, 96, 102, 103, 116, 122, 123, 135, 151, 152, 164, 166, 178, 182, 194, 199, 201, 227, 243, 263, 299, 311, 330, 346, 350, 360, 365, 370, 376, 381, 387, 387, 401, 415, 419, 428, 467, 470, 472, 475, 484, 497, 504, 527, 537, 550, 554, 566, 645, 648, 677, 679, 682, 686, 689, 690, 690, 707, 719, 722], "ζ = 1": [66, 66, 72, 72, 79, 79, 87, 87, 109, 109, 115, 115, 147, 147, 157, 157, 161, 161, 169, 169, 176, 176, 220, 220, 251, 251, 327, 327, 332, 332, 354, 354, 366, 366, 373, 373, 388, 388, 410, 410, 420, 420, 468, 468, 496, 496, 497, 497, 498, 498, 516, 516, 564, 564, 646, 646, 686, 686, 686, 686, 690, 690, 696, 696, 720, 720]}, "(ζ, ζ, ζ)": {"ζ = 0": [0, 0, 0, 64, 64, 64, 85, 85, 96, 96, 99, 108, 108, 128, 183, 183, 183, 199, 201, 201, 204, 204, 204, 242, 243, 243, 243, 314, 314, 314, 364, 364, 369, 375, 375, 375, 394, 394, 394, 434, 434, 439, 439, 452, 472, 472, 472, 476, 529, 564, 564, 566, 574, 574, 646, 646, 673, 673, 673, 679, 684, 684, 684, 719, 719, 719], "ζ = 1/4*": [39, 39, 64, 69, 69, 72, 88, 88, 98, 98, 110, 110, 114, 131, 166, 166, 167, 188, 188, 190, 200, 202, 202, 235, 245, 245, 281, 311, 326, 326, 359, 359, 368, 375, 375, 384, 390, 390, 390, 422, 422, 438, 459, 459, 471, 473, 473, 485, 523, 546, 546, 559, 570, 570, 645, 645, 673, 680, 680, 680, 684, 688, 688, 716, 719, 719], "ζ = 1/2": [62, 62, 64, 68, 68, 90, 90, 102, 102, 110, 112, 112, 123, 143, 158, 162, 162, 163, 163, 177, 193, 202, 202, 229, 244, 244, 306, 322, 341, 341, 349, 349, 363, 367, 377, 377, 387, 387, 417, 417, 419, 421, 467, 471, 471, 489, 489, 495, 511, 511, 512, 554, 568, 568, 644, 644, 673, 682, 684, 687, 687, 690, 690, 712, 718, 718]}}, "density_of_states": {"bin_width_cm-1": 40, "percent_of_modes": [0, 8, 10, 7, 8, 3, 3, 3, 6, 10, 6, 5, 6, 5, 2, 0, 5, 12, 1]}, "mean_frequency_cm-1": 362, "mean_frequency_by_element_cm-1": {"Tl": 106, "Pt": 207, "O": 479}, "debye_temperature_of_the_mean_frequency_K": 694, "widest_gap_cm-1": 70, "branch_groups": [{"branches": 54, "range_cm-1": [0, 574], "kinetic_energy_percent": {"O": 56, "Tl": 22, "Pt": 22}}, {"branches": 2, "range_cm-1": [644, 650], "kinetic_energy_percent": {"O": 94}}, {"branches": 10, "range_cm-1": [673, 723], "kinetic_energy_percent": {"O": 98}}], "zero_point_energy_meV_per_atom": 67.3, "vibrational_free_energy_meV_per_atom": {"50 K": 67, "100 K": 65, "200 K": 55, "298 K": 37, "600 K": -52, "1000 K": -225}, "vibrational_entropy_J_per_K_mol_atoms": {"50 K": 1.9, "100 K": 5.9, "200 K": 13.7, "298 K": 20.5, "600 K": 35.3, "1000 K": 47.4}, "isochoric_heat_capacity_J_per_K_mol_atoms": {"50 K": 3.7, "100 K": 8.1, "200 K": 14.9, "298 K": 18.8, "600 K": 23.0, "1000 K": 24.2}, "isochoric_specific_heat_at_298_K_J_per_g_K": 0.227, "mean_on_site_force_constant_N_per_m": {"Tl": 179, "Pt": 680, "O": 240}, "rms_displacement_along_one_axis_at_298_K_Å": {"Tl": 0.072, "Pt": 0.046, "O": 0.07}, "rms_displacement_along_one_axis_at_0_K_Å": {"Tl": 0.03, "Pt": 0.023, "O": 0.051}}, "structure": {"origin_choice": 2, "cell": {"a": 10.188}, "sites": [["Tl", "16c", 0, 0, 0], ["Pt", "16d", 0.5, 0.5, 0.5], ["O", "8a", 0.125, 0.125, 0.125], ["O", "48f", 0.4153, 0.125, 0.125]], "relaxed_in": "r²SCAN", "starting_structure": "a calculated one from the Materials Project"}, "ground_state": {"method": "r²SCAN", "program": "dft", "energy_above_hull_meV_per_atom": 0, "magnetic_order": "none"}, "notes_on_the_results": {"notes": ["The optical frequencies at Γ are without the shift of the longitudinal modes, which takes none above the highest.", "The zone's boundary is listed only where a wave doubles the cell. The softest mode there has 87% of its kinetic energy on Tl, and moves the atoms mostly across the wavevector. Tl moves furthest.", "The remaining notes are on the crystal's structure and ground state.", "In our tests on compounds of Rh, Ir, Pd, Pt or Au with oxygen or a halogen, so narrow a gap in r²SCAN was typically 45 to 65% narrower than HSE06's, which may itself be too wide."]}, "run_times": {"this_property": ["r²SCAN single point (22 atoms, 128 k-points): 13 s on 4 vCPUs (AMD EPYC).", "r²SCAN single point, 19 runs: from 16 s (22 atoms, 128 k-points) to 49 s (44 atoms, 64 k-points) on 16 vCPUs (AMD EPYC), summing to 10 min.", "r²SCAN DFPT permittivity and Born charges with their ground state (22 atoms, 5×5×5 k-mesh, further k-points of its own for the field's response): 45 s on 16 vCPUs (AMD EPYC).", "phonopy, phonon spectrum and thermal properties from given force constants (22 atoms): 3 s on 4 vCPUs (AMD EPYC).", "phonopy, phonon density of states from given force constants (22 atoms): 2 s on 4 vCPUs (AMD EPYC).", "phonopy, phonon dispersion from given force constants (22 atoms): 2 s on 4 vCPUs (AMD EPYC).", "Together these used 3.0 vCPU-hours."]}}